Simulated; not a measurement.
{"step": "Mo(PF2)2(PF3)* → Mo(PF2)2* + PF3*", "face": "Mo(110)", "about": "Part of a network of reactions for the thermal atomic layer deposition of Mo on itself. The slab was cut from the crystal at rev-vdW-DF2's lattice (a = 3.149 Å), and is 6.7 Å thick, with its lowest 50% of atoms held. In rev-vdW-DF2's tests of this slab with Cl, CO and an adatom, a finer k-mesh than the energies' moved an energy of adsorption by up to 0.03 eV (1.5%), a wider cell (where the site was the same) by 0.02 eV (0.8%), and more held layers by 0.02 eV (0.9%), where the percentages are of those energies' mean size. ", "method": "Plane-wave PAW DFT in our DFT code. rev-vdW-DF2 made the structures and vibrations, from starts that learned potentials proposed, and r²SCAN+rVV10, optB88-vdW and RPBE are single points on those structures. optB88-vdW is close kin to rev-vdW-DF2, so their agreement shows little, and RPBE has no dispersion, so it binds large fragments too weakly. A star marks what is adsorbed. Each fragment is alone in its cell on a clean face, where a film that grows is crowded and rough. Energies are electronic, with no zero-point energy unless they say so. The slab is Mo100, with its lowest 50 atoms held, in a cell of 1.75 nm² by 22.5 Å, with a dipole correction. Its k-mesh is 2×2 shifted for structures and 3×3 for energies, which are extrapolated from a Gaussian smearing of 0.2 eV. Each energy had a search for lower electronic states. rev-vdW-DF2's also tested for a magnet, and the other methods have spin only where it found one. Wavenumbers are with the slab held still, so by the reduced mass the stretch of a bond to one of its atoms is too low, by up to about half where that atom is much the lighter. Reactants and products are each at their lowest found, and apart, from runs that aren't among those timed here. Atoms count as bonded within 1.22 times the sum of their covalent radii plus 0.1 Å, and hollows of different stacking aren't told apart.", "search": "The learned potential PET-MAD began 36 scans and 80 guesses with the bonds half made, and refined the lowest, which it also tried at 24 other places. Another learned potential climbed from 32 copies of the lowest tops. DFT tried 1 of the lowest paths, and a lower one may exist. Moves between sites and conformers are taken to be faster than the step. One calculator jumped between all these structures, which is the likely cause of any warning on its trajectory's energy.", "known_errors": ["Against 15 barriers of small molecules on Ru, Rh, Ir and NiAl, derived from measurements (three are those of functionals that match molecular beams, one of them RPBE), the mean absolute error was 0.41 eV (46% of the mean size) in rev-vdW-DF2, 0.50 (55%) in r²SCAN+rVV10, 0.35 (39%) in optB88-vdW and 0.16 (18%) in RPBE. On average rev-vdW-DF2 put the 7 from the gas 0.56 eV (77%) too low, the 5 splittings on the surface 0.29 eV (31%) too low and the 3 recombinations 0.28 eV (22%) too high. In rev-vdW-DF2, 29 differences between them of over 0.2 eV (0.87 on average) were 58% off, and 86% had the right sign. So rev-vdW-DF2 missed our pass mark (0.2 eV and 25%, with differences under 50% off and 85% right in sign). RPBE met it. Trends between faces are barely tested. No measured case had a halogen, a precursor or a large ligand, or was on Mo or a silicide.", "In all 26 whole reactions that were checked against tabulated enthalpies (of metal halides, carbonyls and RuO₄), all four methods put the way from the gaseous precursor to the film too far uphill, by a mean 1.6 to 1.9 eV a molecule (47% to 57% of the mean size). Their spread doesn't show this error, and how it's shared among the steps is unknown.", "A random 162 steps were searched again on PET-MAD alone, about three times as hard and from another seed. In rev-vdW-DF2 its top was over 0.1 eV lower (about 14% of a typical barrier) in 24, and that much higher in 11. Only 10 of the lower ones were converged saddles that lead to the products, and those were at most 0.5 eV lower.", "As a test of the program alone, VASP made r²SCAN+rVV10 single points on the same structures for 1099 steps of smaller fragments without spin. Its barriers differed from our DFT code's by a mean 0.004 eV (0.6% of their mean size), and by at most 0.03."], "outcome": "The top is a saddle that was converged on DFT's forces, with a negative curvature along its mode. DFT relaxations from its two sides gave the structures before and after it. Those could stop at 0.05 eV/Å, so either may be a shelf and no true minimum. The saddle's mode hardly changes the reacting Mo–F distance, so it's mainly another motion, such as a turn, a slide or an approach to the slab.", "top_above_the_reactants_eV": {"rev-vdW-DF2": 0.06, "r²SCAN+rVV10": 0.09, "optB88-vdW": 0.07, "RPBE": 0.06, "range": "0.03 eV, of values near zero (0.03 eV without RPBE)"}, "rates": {"about": "By transition-state theory, at kT/h over the highest in free energy of the top and the two sides, with no tunnelling, diffusion or count of equivalent paths. Where two fragments meet, a constant is per site, and is to be multiplied by both coverages. The adsorbate's atoms vibrate harmonically on a rigid slab, with imaginary modes and those under 50 cm⁻¹ raised to that, which understates the entropy of what is loosely bound.", "°C": [200, 300, 400], "forward": {"rev-vdW-DF2_zero_point_change_to_the_top_eV": -0.01, "rev-vdW-DF2_prefactor_over_the_top_at_300_°C_per_s": "4.2e+12", "log10_rate_constant_per_s": {"rev-vdW-DF2": [12.1, 12.2, 12.3], "r²SCAN+rVV10": [11.8, 11.9, 12.0], "optB88-vdW": [12.0, 12.1, 12.2], "RPBE": [12.1, 12.2, 12.3], "range": [0.3, 0.3, 0.3], "range_without_RPBE": [0.3, 0.3, 0.3]}}}, "in_rev-vdW-DF2": {"apart": {"Mo(PF2)2(PF3)*": "Mo to 4 Mo; P to 1 Mo; P to 4 Mo; P to 3 Mo", "PF3*": "F to 1 Mo; P to 2 Mo"}, "along_the_path": {"before": {"eV_against_the_top_on_the_structures_mesh": -0.06, "parting_Mo1–F5_Å": 2.24, "bonded": "Mo to 4 Mo; P to 1 Mo; P to 4 Mo; P to 3 Mo"}, "top": {"eV_against_the_top_on_the_structures_mesh": 0.0, "parting_Mo1–F5_Å": 2.29, "bonded": "Mo to 4 Mo; P to 1 Mo; P to 4 Mo; P to 3 Mo"}, "after": {"eV_against_the_top_on_the_structures_mesh": -1.49, "parting_Mo1–F5_Å": 4.24, "bonded": "Mo to 4 Mo; P to 2 Mo; F to 1 Mo; P to 4 Mo; P to 3 Mo"}}, "at_the_top": {"bonds_to_the_slab_Å": {"Mo1–Mo(s)": [2.47, 2.56, 2.94, 3.06], "P3–Mo(s)": [2.32], "P7–Mo(s)": [2.38, 2.43, 2.85, 2.87], "P10–Mo(s)": [2.44, 2.65, 2.85]}, "own_bonds_Å": {"F2–P3": 1.59, "P3–F4": 1.59, "Mo1–F5": 2.29, "P3–F5": 1.72, "Mo1–F6": 2.14, "Mo1–P7": 2.67, "F6–P7": 1.98, "P7–F8": 1.63, "Mo1–P10": 2.46, "F9–P10": 1.63, "P10–F11": 1.64}, "bader_charge_e": -1.35, "bader_charges_e": {"Mo1": 0.68, "F2": -0.8, "P3": 1.92, "F4": -0.79, "F5": -0.79, "F6": -0.67, "P7": 0.51, "F8": -0.79, "F9": -0.8, "P10": 0.98, "F11": -0.8}, "work_function_eV": {"clean": 4.84, "with_it": 5.41}, "d_band_centre_of_the_bonded_atoms_when_clean_eV": -0.2, "largest_move_of_a_slab_atom_Å": 0.11, "wavenumbers_cm-1": "159i 19 55 57 72 77 102 115 122 127 131 156 165 175 185 194 205 218 224 288 293 314 327 351 376 446 461 495 672 690 714 772 788", "structure_Å": "Mo1 0.00 0.00 2.01; F2 4.39 -0.12 3.25; P3 3.39 0.75 2.37; F4 3.24 1.94 3.41; F5 2.04 -0.09 3.03; F6 -0.12 1.60 3.43; P7 -0.88 2.52 1.84; F8 -1.88 3.15 2.96; F9 -3.17 0.29 3.07; P10 -2.35 -0.73 2.10; F11 -2.23 -1.86 3.27; Mo(s) -0.82 -1.43 0.06; Mo(s) -1.84 1.19 0.05; Mo(s) 1.84 -1.45 0.05; Mo(s) 0.94 1.18 0.06; Mo(s) 3.65 1.13 0.09; Mo(s) -2.72 3.76 0.04; Mo(s) 0.06 3.76 0.04; Mo(s) -3.56 -1.38 0.08"}}, "notes": ["Mo(PF2)2* has no energy, as it relaxed to Mo(PF)F2* + PF*.", "Whatever has over nine atoms other than H is in a wider cell than the rest. Each energy is taken against its own cell's clean slab.", "Past the top further bonds part, to give Mo(PF2)(PF)F* + PF3*, so the path doesn't end at the equation's products, and any backward rate follows only from detailed balance."], "doubts": ["Some of these results are doubtful; see the notes after them."], "notes_on_the_results": {"doubts": ["Mo(PF2)2(PF3)* has a ligand that touches its Mo only by another atom than the usual P, which is 3.47 Å away."]}, "run_times": ["a search for a fragment's poses with the learned potential PET-MAD (111 atoms): 1,644 s on 16 vCPUs (AMD EPYC).", "a search for a step's saddles with the learned potential PET-MAD (111 atoms): 5,317 s on 16 vCPUs (AMD EPYC).", "rev-vdW-DF2 search for a saddle and its ends in our DFT code, with the learned potential PET-MAD choosing the steps (111 atoms): 1,589 s on 16 vCPUs (AMD EPYC).", "rev-vdW-DF2 relaxation of a slab in our DFT code (100 atoms): 112 s on 16 vCPUs (AMD EPYC).", "rev-vdW-DF2 single point on a slab in our DFT code, with a search for lower electronic states, 3 runs (100 to 111 atoms): 68 to 989 s each on 16 vCPUs (AMD EPYC).", "r²SCAN+rVV10 single point on a slab in our DFT code, with a search for lower electronic states, 2 runs (100 to 111 atoms): 428 to 467 s each on 16 vCPUs (AMD EPYC).", "optB88-vdW single point on a slab in our DFT code, with a search for lower electronic states, 2 runs (100 to 111 atoms): 147 to 161 s each on 16 vCPUs (AMD EPYC).", "RPBE single point on a slab in our DFT code, with a search for lower electronic states, 2 runs (100 to 111 atoms): 85 to 159 s each on 16 vCPUs (AMD EPYC).", "searches for saddles and their ends with a learned potential, and not DFT (111 atoms): 36 s on one shared H100.", "rev-vdW-DF2 force constants of an adsorbate by finite differences in our DFT code, 2 runs (111 atoms): 1,402 to 1,431 s each on 16 vCPUs (AMD EPYC)."]}